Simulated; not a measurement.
{"formula": "C26H18Br2N2Ni", "space_group": "P-1", "property": "orbital make-up of the electronic states", "method": {"name": "r²SCAN+rVV10, with Löwdin's projections of the states", "program": "our DFT code", "known_error": "In our tests on 61 crystals, our DFT code and VASP agreed within 0.05 eV on a centre and 1 point on a share nine times in ten, but another choice of orbitals often changes a share by 10 to 60% of itself, and typically moves a centre by 0.1 eV, or by 0.3 for an early metal's d and 0.7 for a metal's p."}, "notes": ["Our DFT code projects the states on free atoms' orbitals, made orthogonal by Löwdin's method, and our own script averages over energy, so counts and shares are approximate.", "A shell's centre is the mean energy of the middle 80% of its filled states, over all its element's atoms, and its marks are the means around their 10% and 90% points. Its count includes its share of the bonds, so a formally empty shell has one too.", "Energies are from the valence-band top, and states are counted down to −12 eV. A shell may have gaps between its marks, so its centre is a mean and needn't be a level. Weight in a distant band can pull a mark far out, and the centre too.", "The shares of the highest filled and the lowest empty state are means over any states that are degenerate with them. Those within 0.3 eV can differ, since a flatter band nearby can outweigh that state.", "The rest of the states lies in shells that aren't named, such as most elements' outer s, or in no orbital, as between the atoms. Most metals' empty p shells aren't projected on, so their neighbours' counts and shares take in part of that weight.", "These states are calculated without spin–orbit coupling, which would split Br 4p.", "The remaining notes are on the crystal's structure and ground state.", "In a crystal of molecules, the gap in r²SCAN+rVV10 was typically 35 to 45% narrower than by G₀W₀ in our tests."], "caution": "Some of these results are doubtful; see the notes after them.", "values": {"filled_shells": {"N 2p": {"electrons_per_atom": 3.2, "centre_eV": -5.51, "lower_mark_eV": -10.4, "upper_mark_eV": -2.3}, "H 1s": {"electrons_per_atom": 0.7, "centre_eV": -5.66, "lower_mark_eV": -9.8, "upper_mark_eV": -2.9}, "Ni 3d": {"electrons_per_atom": 8.6, "centre_eV": -1.29, "lower_mark_eV": -4.2, "upper_mark_eV": 0.0}, "C 2p": {"electrons_per_atom": 2.8, "centre_eV": -4.67, "lower_mark_eV": -9.4, "upper_mark_eV": -0.9}, "Br 4p": {"electrons_per_atom": 5.4, "centre_eV": -1.66, "lower_mark_eV": -3.6, "upper_mark_eV": -0.4}}, "shares_within_0.3_eV_of_the_valence_band_top_percent": {"Ni 3d": 57, "C 2p": 25, "Br 4p": 15, "the rest": 3}, "shares_within_0.3_eV_of_the_conduction_band_bottom_percent": {"Ni 3d": 44, "Br 4p": 33, "C 2p": 6, "the rest": 16}, "shares_of_the_highest_filled_state_percent": {"Ni 3d": 60, "Br 4p": 36, "C 2p": 4, "the rest": 1}, "shares_of_the_lowest_empty_state_percent": {"Ni 3d": 44, "Br 4p": 32, "C 2p": 6, "H 1s": 1, "the rest": 17}}, "structure": {"cell": {"a": 8.416, "b": 8.728, "c": 9.369, "alpha": 66.41, "beta": 71.68, "gamma": 59.61}, "sites": [["N", "2i", 0.1699, 0.143, 0.6768], ["H", "2i", 0.0572, 0.8865, 0.6438], ["H", "2i", 0.0991, 0.7105, 0.9222], ["H", "2i", 0.1588, 0.7194, 0.4472], ["H", "2i", 0.2472, 0.3663, 1.0034], ["H", "2i", 0.266, 0.0034, 0.4499], ["H", "2i", 0.3472, 0.1998, 0.8109], ["H", "2i", 0.4326, 0.5173, 0.3194], ["H", "2i", 0.425, 0.1073, 0.1834], ["H", "2i", 0.4909, 0.6364, 0.8798], ["Ni", "1a", 0, 0, 0], ["C", "2i", 0.1017, 0.0878, 0.8027], ["C", "2i", 0.123, 0.7357, 0.6792], ["C", "2i", 0.146, 0.6371, 0.8358], ["C", "2i", 0.1786, 0.6422, 0.5692], ["C", "2i", 0.2281, 0.4442, 0.8817], ["C", "2i", 0.2558, 0.4478, 0.6153], ["C", "2i", 0.2597, 0.2042, 0.5313], ["C", "2i", 0.2827, 0.3502, 0.7726], ["C", "2i", 0.3042, 0.3514, 0.4989], ["C", "2i", 0.3017, 0.117, 0.419], ["C", "2i", 0.3937, 0.4064, 0.3478], ["C", "2i", 0.3907, 0.1752, 0.2709], ["C", "2i", 0.4368, 0.32, 0.2356], ["Br", "2i", 0.2657, 0.9093, 0.0955]], "relaxed_in": "r²SCAN+rVV10", "starting_structure": "a measured one from the Crystallography Open Database"}, "ground_state": {"method": "r²SCAN+rVV10", "program": "our DFT code", "energy_above_hull_meV_per_atom": 247, "magnetic_order": "none"}, "notes_on_the_results": {"notes": ["What a shell has below the lowest energy that is counted, as in the 2s bands of N, O and F, is left out, so its count can be short. That limit may run through a band here, so the marks and centres of N 2p may depend on it."]}, "run_times": {"this_property": ["Our DFT code, r²SCAN+rVV10 single point with density of states (49 atoms, 48 k-points, 448-point k-mesh for the density of states): 2.5 min on 16 vCPUs (AMD EPYC)."]}}